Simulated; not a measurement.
{"property": "binding energies and charge levels of a defect pair", "host": "hexagonal La₂O₃", "formula": "La2O3", "space_group": "P-3m1", "defect": "N on a site of O next to N on a site of O", "symbol": "N_O–N_O", "method": "The defects' values and the gaps are calculated by DFT, and not measured. The main ones are the hybrid HSE06's, with PBE0's and r²SCAN's beside them where those were obtained. The program is the DFT code, a plane-wave PAW code, at 420 eV, with one mean-value k-point in each supercell. In every functional the cell is held at r²SCAN's lattice, and the host's sites and the distances between them are r²SCAN's. At each charge r²SCAN relaxed many starts in the small cell (sites, bonds made or broken, spins and random moves), and the best of those in the main cell. HSE06 then relaxed the best few at the charges that might be stable, with further starts where a carrier might settle on one atom. PBE0, whose gap is wider, relaxed HSE06's lowest states again. Charged cells have Kumagai and Oba's correction (Phys. Rev. B 89, 195205), by our own code, with the static permittivity. Band edges are the perfect crystal's in the same functional, a hybrid's from a coarse mesh plus r²SCAN's change to a fine one, and they aren't shifted to the measured gap. As a check of the size, r²SCAN's lowest structures were relaxed again in the large cell. There is no spin–orbit coupling, dispersion term or vibrational energy. Each run's spin is collinear and fixed. Open shells with no net spin were tried only on dangling bonds in a covalent crystal, or where some moments had turned over by themselves. Holes on separate anions were mostly tried only with parallel spins, so their net spin is undecided.", "known_error": "Against 60 measured levels of pairs, most of them in Si and none a deep one in an oxide, this method's HSE06 missed by 0.09 eV on average and by at most 0.42, so close levels or spins may be in the wrong order, and 14 of the 60 came out metastable or at or beyond a band's edge. Against 18 measured binding energies HSE06 missed by 0.21 eV on average and by at most 0.74, nearly always binding too strongly. Other functionals' values weren't checked against measurements. Levels in wide-gap oxides and nitrides are probably less sure, since they move with the share of exact exchange. The large cell moved about 95% of r²SCAN's levels and bindings by 0.09 eV or less, though it tends to move a layered host's further. Searching 61 defects again, with three times the random moves, found a lower state in HSE06 for 5 of them, by 0.2 to 0.5 eV, and at 7 of 183 stable charges.", "definitions": "The two parts are nearest neighbours of their kinds of site, and an interstitial lies beside its partner or on an atom beside it. A binding energy is the separate parts' energy less the pair's, so it's positive where they attract. At a fixed charge the parts share it in the cheapest way that their counted states allow, which may leave a hole (h⁺) or an electron (e⁻) to the crystal. At a given Fermi level each has its own stable charge, and electrons come and go at that level. A neutral defect is the lowest of its neutral state and its charged ones with their carriers given to the crystal, at the band's edge or self-trapped. Each charge has the lowest sites, shape and spin that were found for it, so a level may join states on unlike sites. Levels are thermodynamic. Stable charges, structures and unlabelled values are HSE06's. A level at or just beyond an edge is of a localised state, and may lie inside the real gap, above all where HSE06's is too narrow. Another functional's values are for the same charges, from its own valence band, and may lie outside its own gap. They're left out where no such state was obtained in it, or its lowest isn't counted. A state isn't counted if a carrier has over 30% of its weight spread on the far half of the atoms, so shallow, hydrogen-like levels are missing, and such a donor or acceptor shows as charged across the gap. Nor is one in which the host breaks down at an extreme charge, by joining its anions with more holes than the parts bring or by further atoms leaving their sites, though most that have a milder charge's shape do count, as do most pairs with v_O at +2. Such states weren't searched in full. A state's energy is its cell's less the perfect cell's, with its electrons exchanged at the valence band's top and no reservoir for its atoms. Its nearest atoms are in Å from its middle. An atom's moment is the spin in its share of the cell, which can be a neighbour's dangling bond's. A small v is a vacancy.", "notes_with_values_in_HSE06_unless_they_name_another_method": ["Some of these results are doubtful; see the notes after them."], "band_gap_eV": {"HSE06": 5.31, "PBE0": 6.05, "r2SCAN": 4.23}, "binding_energies": {"at_fixed_charge": [{"reaction": "N_O(+4) + N_O(+4) → N_O–N_O(+8)", "binding_eV": {"HSE06": -0.82, "PBE0": -0.84, "r2SCAN": -1.21, "r2SCAN_in_the_large_cell": -1.01}}, {"reaction": "N_O(+2) + N_O(+2) → N_O–N_O(+4)", "binding_eV": {"HSE06": 3.74, "PBE0": 3.75, "r2SCAN": 4.01, "r2SCAN_in_the_large_cell": 4.03}}, {"reaction": "N_O(+1) + N_O(+2) → N_O–N_O(+3)", "binding_eV": {"HSE06": 4.04, "PBE0": 4.08, "r2SCAN": 4.27, "r2SCAN_in_the_large_cell": 4.25}}, {"reaction": "N_O(0) + N_O(+2) → N_O–N_O(+2)", "binding_eV": {"HSE06": 3.44, "PBE0": 3.44, "r2SCAN": 3.41, "r2SCAN_in_the_large_cell": 3.48}}, {"reaction": "N_O(-1) + N_O(-1) → N_O–N_O(-2)", "binding_eV": {"HSE06": -0.14, "PBE0": -0.14, "r2SCAN": -0.14, "r2SCAN_in_the_large_cell": -0.16}}], "by_fermi_level_in_HSE06": [{"fermi_level": "the host's own trapped hole's", "reaction": "N_O(+7) + N_O(+7) + 6 e⁻ → N_O–N_O(+8)", "binding_eV": {"HSE06": -3.67}}, {"fermi_level": "mid-gap", "reaction": "N_O(-1) + N_O(-1) → N_O–N_O(+2) + 4 e⁻", "binding_eV": {"HSE06": 1.29}}, {"fermi_level": "the conduction band's bottom", "reaction": "N_O(-1) + N_O(-1) → N_O–N_O(-2)", "binding_eV": {"HSE06": -0.14}}], "between_neutral_defects_in_HSE06": {"binding_eV": {"HSE06": 0.98}, "with_their_carriers_in_the_crystal": []}, "further_apart_in_r2SCAN": {"charge": -2, "about": "Some pairings beyond nearest neighbours, on the nearest pair's kinds of site, each relaxed once at its spin, with no search. A negative energy means that it's bound more strongly.", "pairings": [{"sites_apart_Å": 3.94, "energy_above_the_nearest_pair_eV": {"r2SCAN": -0.02}}, {"sites_apart_Å": 4.89, "energy_above_the_nearest_pair_eV": {"r2SCAN": -0.06}}, {"sites_apart_Å": 4.89, "energy_above_the_nearest_pair_eV": {"r2SCAN": -0.04}}]}}, "stable_charges_in_HSE06": [8, 4, 3, 2, -2], "charge_transition_levels": [{"transition": "(+8/+4)", "above_valence_band_eV": {"HSE06": 0.52, "PBE0": 0.89, "r2SCAN": -0.43, "r2SCAN_in_the_large_cell": -0.41}, "below_conduction_band_in_HSE06_eV": 4.78}, {"transition": "(+4/+3)", "above_valence_band_eV": {"HSE06": 1.78, "PBE0": 2.14, "r2SCAN": 1.08, "r2SCAN_in_the_large_cell": 1.07}, "below_conduction_band_in_HSE06_eV": 3.53}, {"transition": "(+3/+2)", "above_valence_band_eV": {"HSE06": 2.38, "PBE0": 2.77, "r2SCAN": 1.72, "r2SCAN_in_the_large_cell": 1.66}, "below_conduction_band_in_HSE06_eV": 2.93}, {"transition": "(+2/-2)", "above_valence_band_eV": {"HSE06": 3.01, "PBE0": 3.4, "r2SCAN": 2.22, "r2SCAN_in_the_large_cell": 2.25}, "below_conduction_band_in_HSE06_eV": 2.3}], "levels_of_metastable_charges_between": [{"transition": "(+8/+7)", "above_valence_band_eV": {"HSE06": 1.24}, "below_conduction_band_in_HSE06_eV": 4.07}, {"transition": "(+6/+5)", "above_valence_band_eV": {"HSE06": 1.48, "r2SCAN": 0.17}, "below_conduction_band_in_HSE06_eV": 3.83}, {"transition": "(+2/+1)", "above_valence_band_eV": {"HSE06": 3.09, "r2SCAN": 2.23}, "below_conduction_band_in_HSE06_eV": 2.21}, {"transition": "(+1/0)", "above_valence_band_eV": {"HSE06": 3.21, "r2SCAN": 2.54}, "below_conduction_band_in_HSE06_eV": 2.1}, {"transition": "(0/-1)", "above_valence_band_eV": {"HSE06": 3.28, "r2SCAN": 2.38}, "below_conduction_band_in_HSE06_eV": 2.03}, {"transition": "(-1/-2)", "above_valence_band_eV": {"HSE06": 2.46, "r2SCAN": 1.75}, "below_conduction_band_in_HSE06_eV": 2.85}], "parts_alone": {"N_O": {"stable_charges_in_HSE06": [7, 5, 4, 2, 0, -1], "charge_transition_levels": [{"transition": "(+7/+5)", "above_valence_band_eV": {"HSE06": 0.6, "PBE0": 0.96, "r2SCAN": -0.38, "r2SCAN_in_the_large_cell": -0.58}, "below_conduction_band_in_HSE06_eV": 4.71}, {"transition": "(+5/+4)", "above_valence_band_eV": {"HSE06": 1.08, "PBE0": 1.44, "r2SCAN": 0.3, "r2SCAN_in_the_large_cell": 0.41}, "below_conduction_band_in_HSE06_eV": 4.23}, {"transition": "(+4/+2)", "above_valence_band_eV": {"HSE06": 1.66, "PBE0": 2.04, "r2SCAN": 0.88, "r2SCAN_in_the_large_cell": 0.85}, "below_conduction_band_in_HSE06_eV": 3.64}, {"transition": "(+2/0)", "above_valence_band_eV": {"HSE06": 1.93, "PBE0": 2.3, "r2SCAN": 1.1, "r2SCAN_in_the_large_cell": 1.09}, "below_conduction_band_in_HSE06_eV": 3.38}, {"transition": "(0/-1)", "above_valence_band_eV": {"HSE06": 2.31, "PBE0": 2.71, "r2SCAN": 1.57, "r2SCAN_in_the_large_cell": 1.58}, "below_conduction_band_in_HSE06_eV": 3.0}], "levels_of_metastable_charges_between": [{"transition": "(+7/+6)", "above_valence_band_eV": {"HSE06": 0.89, "PBE0": 1.26}, "below_conduction_band_in_HSE06_eV": 4.42}, {"transition": "(+6/+5)", "above_valence_band_eV": {"HSE06": 0.31, "PBE0": 0.66}, "below_conduction_band_in_HSE06_eV": 5.0}, {"transition": "(+4/+3)", "above_valence_band_eV": {"HSE06": 1.72, "PBE0": 2.1, "r2SCAN": 0.91, "r2SCAN_in_the_large_cell": 0.77}, "below_conduction_band_in_HSE06_eV": 3.58}, {"transition": "(+3/+2)", "above_valence_band_eV": {"HSE06": 1.6, "PBE0": 1.98, "r2SCAN": 0.84, "r2SCAN_in_the_large_cell": 0.92}, "below_conduction_band_in_HSE06_eV": 3.7}, {"transition": "(+2/+1)", "above_valence_band_eV": {"HSE06": 2.08, "PBE0": 2.47, "r2SCAN": 1.34, "r2SCAN_in_the_large_cell": 1.29}, "below_conduction_band_in_HSE06_eV": 3.22}, {"transition": "(+1/0)", "above_valence_band_eV": {"HSE06": 1.77, "PBE0": 2.13, "r2SCAN": 0.86, "r2SCAN_in_the_large_cell": 0.89}, "below_conduction_band_in_HSE06_eV": 3.54}]}}, "states": [{"method": "HSE06", "charge": 8, "stable_for_fermi_levels_eV": [0.0, 0.52], "net_spin_μB": 0, "structure": "One O lies between the sites, with 2 N at 1.28 to 2.24 Å, 2 O at 2.18 to 2.50 Å and 2 La at 2.50 to 2.58 Å. One N lies between the sites, with 1 N at 1.27 Å, 1 O at 1.33 Å and 4 La at 2.63 to 3.28 Å. One N lies between the sites, with 1 N at 1.27 Å, 2 O at 1.28 Å and 5 La at 2.85 to 3.24 Å. One O lies between the sites, with 2 N at 1.28 to 2.21 Å, 2 O at 2.18 to 2.79 Å and 3 La at 2.57 to 2.65 Å. A 4-fold site of O is empty, 1.63 Å from the O, 3.06 Å from the N and 1.98 Å from the N. A 4-fold site of O is empty, 1.27 Å from the O, 2.49 Å from the N and 2.00 Å from the N. A 4-fold site of O is empty, 3.16 Å from the O, 3.14 Å from the N and 2.34 Å from the N. A 4-fold site of O is empty, 4.03 Å from the O, 1.95 Å from the N and 2.97 Å from the N. Of the host's other atoms, these have drawn together: La–O from 3.67 to 2.90 Å and La–O from 3.67 to 2.94 Å.", "energy_eV": {"HSE06": 358.693}, "of_which_Kumagai_Oba_correction_eV": 3.218, "nearest_atoms": ["O 0.98 0.94 0.22", "N 0.38 -1.21 0.34", "N 0.10 0.01 0.16", "O -1.09 0.35 -0.17", "O 1.61 -1.41 0.78", "La -2.18 -1.82 -1.22", "La 3.95 1.75 -1.24", "La 2.10 0.63 2.43", "La -4.15 1.73 -1.31", "La -0.08 4.10 1.88", "La -0.10 -5.27 -1.36", "O -0.12 -4.86 1.01", "La -0.07 1.97 -1.90", "La 2.06 -1.79 -1.69", "La -0.26 -2.91 2.24", "La -2.23 0.42 2.21", "O -3.91 1.55 1.06", "O -3.65 -0.50 -2.48", "O -1.76 -3.75 -2.52", "O -2.16 -1.81 1.24", "O -0.08 3.84 -0.55", "O 3.78 1.63 1.18", "O 0.15 -0.51 -2.65", "O -1.89 2.66 3.21", "O -0.07 -0.42 3.18", "O 3.70 -0.49 -2.65"], "next_state_found": {"method": "HSE06", "higher_by_eV": {"HSE06": 0.44}, "net_spin_μB": 0, "structure": "One O lies between the sites, with 2 N at 1.31 to 2.18 Å, 3 La at 2.50 to 2.69 Å and 3 O at 2.61 to 3.01 Å. One N lies between the sites, with 1 N at 1.27 Å, 1 O at 1.31 Å and 3 La at 2.74 to 3.08 Å. One N lies between the sites, with 1 N at 1.27 Å, 2 O at 1.28 to 1.29 Å and 3 La at 2.72 to 3.02 Å. A 4-fold site of O is empty, 2.05 Å from the O, 1.73 Å from the N and 2.92 Å from the N. A 4-fold site of O is empty, 2.94 Å from the O, 1.93 Å from the N and 2.09 Å from the N. A 4-fold site of O is empty, 1.20 Å from the O, 2.50 Å from the N and 3.27 Å from the N. Of the host's other atoms, these have drawn together: La–O from 3.67 to 2.97 Å and La–O from 3.67 to 2.92 Å. Of the host's other atoms, these have drawn apart: O–La from 2.37 to 3.30 Å and La–O from 2.37 to 3.45 Å."}}, {"method": "HSE06", "charge": 7, "stable_for_fermi_levels_eV": null, "net_spin_μB": 1, "structure": "One N lies between the sites, with 1 N at 1.25 Å, 1 O at 1.34 Å and 3 La at 2.71 to 3.00 Å. One N lies between the sites, with 1 N at 1.25 Å, 1 O at 1.31 Å and 3 La at 2.64 to 3.18 Å. A 4-fold site of O is empty, 1.36 Å from the N and 2.38 Å from the N. A 4-fold site of O is empty, 3.20 Å from the N and 2.71 Å from the N. The two empty sites are 3.94 Å apart. Those two atoms are 1.25 Å apart. Of the host's other atoms, these have drawn together: La–O from 3.67 to 3.06 Å and La–O from 3.67 to 2.69 Å. Of the host's other atoms, these have drawn apart: La–O from 2.37 to 3.11 Å and La–O from 2.37 to 3.57 Å. Its largest moments, in μB, are 0.85 on O.", "energy_eV": {"HSE06": 359.931}, "of_which_Kumagai_Oba_correction_eV": 2.451}, {"method": "HSE06", "charge": 6, "stable_for_fermi_levels_eV": null, "net_spin_μB": 0, "structure": "One N lies between the sites, with 1 N at 1.26 Å, 1 O at 1.34 Å and 4 La at 2.58 to 3.30 Å. One N lies between the sites, with 1 N at 1.26 Å, 1 O at 1.32 Å and 4 La at 2.70 to 3.25 Å. A 4-fold site of O is empty, 2.66 Å from the N and 1.69 Å from the N. A 4-fold site of O is empty, 1.47 Å from the N and 2.28 Å from the N. The two empty sites are 2.89 Å apart. Those two atoms are 1.26 Å apart. Of the host's other atoms, these have drawn together: O–La from 2.73 to 2.29 Å, La–La from 3.77 to 3.15 Å and O–La from 3.67 to 2.56 Å.", "energy_eV": {"HSE06": 359.843}, "of_which_Kumagai_Oba_correction_eV": 2.011}, {"method": "HSE06", "charge": 5, "stable_for_fermi_levels_eV": null, "net_spin_μB": 1, "structure": "One N lies between the sites, with 1 N at 1.18 Å, 3 O at 2.25 to 2.90 Å and 3 La at 2.59 to 2.92 Å. One N lies between the sites, with 1 N at 1.18 Å, 1 O at 1.31 Å and 3 La at 2.77 to 2.95 Å. A 4-fold site of O is empty, 1.91 Å from the N and 1.27 Å from the N. A 4-fold site of O is empty, 1.12 Å from the N and 2.30 Å from the N. The two empty sites are 2.89 Å apart. Those two atoms are 1.18 Å apart. Of the host's other atoms, these have drawn together: O–La from 3.67 to 2.66 Å. Of the host's other atoms, these have drawn apart: La–O from 2.37 to 3.17 Å. Its largest moments, in μB, are 0.47 on N, 0.22 on N and 0.14 on O.", "energy_eV": {"HSE06": 361.322}, "of_which_Kumagai_Oba_correction_eV": 1.274}, {"method": "HSE06", "charge": 4, "stable_for_fermi_levels_eV": [0.52, 1.78], "net_spin_μB": 0, "structure": "One N lies 0.90 Å from a 4-fold site of O, with 1 N at 1.10 Å, 4 La at 2.71 to 3.07 Å and 6 O at 2.78 to 3.28 Å. One N lies 0.90 Å from a 4-fold site of O, with 1 N at 1.10 Å, 4 La at 2.71 to 3.06 Å and 6 O at 2.79 to 3.29 Å. Those two atoms are 1.10 Å apart. Of the host's other atoms, these have drawn together: La–O from 3.67 to 2.83 Å and O–La from 3.67 to 2.83 Å.", "energy_eV": {"HSE06": 360.788}, "of_which_Kumagai_Oba_correction_eV": 0.834, "nearest_atoms": ["N -0.38 -0.23 -0.33", "N 0.38 0.23 0.33", "La 1.28 0.75 -2.24", "La -1.27 -0.76 2.24", "O -2.82 0.38 0.85", "O 2.83 -0.39 -0.85", "O 1.05 2.68 -0.86", "O -1.05 -2.69 0.86", "La -3.05 0.56 -1.59", "La 3.05 -0.57 1.59", "La 1.01 2.95 1.59", "La -1.00 -2.96 -1.59", "O -1.00 1.49 -2.86", "O 1.00 -1.50 2.86", "O -0.86 1.60 2.89", "O 0.86 -1.61 -2.90", "O -2.72 -1.62 -2.85", "O 2.73 1.61 2.85"], "next_state_found": {"method": "HSE06", "higher_by_eV": {"HSE06": 0.07}, "net_spin_μB": 0, "structure": "One N lies 0.92 Å from a 4-fold site of O, with 1 N at 1.10 Å, 4 La at 2.69 to 3.09 Å and 6 O at 2.79 to 3.25 Å. One N lies 0.88 Å from a 4-fold site of O, with 1 N at 1.10 Å, 4 La at 2.70 to 3.07 Å and 6 O at 2.79 to 3.26 Å. Those two atoms are 1.10 Å apart. Of the host's other atoms, these have drawn together: O–La from 2.73 to 2.29 Å, La–O from 3.67 to 2.80 Å and O–La from 3.67 to 2.81 Å."}}, {"method": "HSE06", "charge": 3, "stable_for_fermi_levels_eV": [1.78, 2.38], "net_spin_μB": 1, "structure": "One N lies 0.88 Å from a 4-fold site of O, with 1 N at 1.17 Å, 4 La at 2.58 to 3.00 Å and 4 O at 2.87 to 3.29 Å. One N lies 0.86 Å from a 4-fold site of O, with 1 N at 1.17 Å, 4 La at 2.58 to 2.99 Å and 4 O at 2.87 to 3.29 Å. Those two atoms are 1.17 Å apart. Of the host's other atoms, these have drawn together: La–O from 3.67 to 3.04 Å and O–La from 3.67 to 3.04 Å. Its largest moments, in μB, are 0.41 on N and 0.41 on N.", "energy_eV": {"HSE06": 362.565}, "of_which_Kumagai_Oba_correction_eV": 0.46, "nearest_atoms": ["N -0.41 -0.26 -0.32", "N 0.41 0.26 0.32", "La -1.23 -0.72 2.08", "La 1.22 0.72 -2.09", "O -1.04 -2.78 0.90", "O 2.91 -0.46 -0.90", "O -2.91 0.46 0.89", "O 1.04 2.78 -0.91", "La 0.99 2.92 1.55", "La -1.00 -2.92 -1.55", "La 3.01 -0.57 1.55", "La -3.01 0.58 -1.56", "O 1.01 -1.58 2.94", "O -1.01 1.57 -2.94", "O -0.93 1.65 2.98", "O 0.92 -1.65 -2.99", "O 2.69 1.59 2.83", "O -2.70 -1.59 -2.83"], "next_state_found": {"method": "HSE06", "higher_by_eV": {"HSE06": 0.33}, "net_spin_μB": 1, "structure": "One N lies 0.91 Å from a 6-fold site of O, with 1 N at 1.16 Å, 4 La at 2.51 to 3.27 Å and 4 O at 3.01 to 3.20 Å. One N lies 0.30 Å from a 6-fold site of O, with 1 N at 1.16 Å, 6 La at 2.65 to 3.33 Å and 5 O at 2.94 to 3.20 Å. A 4-fold site of O is empty, 2.24 Å from the N and 3.36 Å from the N. Those two atoms are 1.16 Å apart. Its largest moments, in μB, are 0.43 on N and 0.42 on N."}}, {"method": "HSE06", "charge": 2, "stable_for_fermi_levels_eV": [2.38, 3.01], "net_spin_μB": 2, "structure": "One N lies between the sites, with 1 N at 1.25 Å and 4 La at 2.46 to 3.33 Å. One N lies on a 6-fold site of O, with 1 N at 1.25 Å, 6 La at 2.69 to 3.08 Å and 5 O at 2.98 to 3.17 Å. A 4-fold site of O is empty, 2.12 Å from the N and 3.35 Å from the N. Those two atoms are 1.25 Å apart. Its largest moments, in μB, are 0.84 on N and 0.80 on N.", "energy_eV": {"HSE06": 364.946}, "of_which_Kumagai_Oba_correction_eV": 0.282, "nearest_atoms": ["N 0.10 0.07 0.30", "N 1.02 0.57 0.98", "La -1.25 1.93 -0.60", "La 1.04 -2.03 -0.59", "La -3.19 -1.82 -0.51", "O -2.90 -1.66 -2.86", "La -1.17 -0.70 2.45", "La -1.11 -0.62 -3.97", "La 2.90 -0.64 2.49", "La 2.86 1.65 -0.69", "La 0.88 2.82 2.48", "O 0.72 -1.76 -2.93", "O -1.17 1.53 -2.94", "O 2.80 1.62 3.12", "O -1.12 -2.85 0.72", "O -3.07 0.48 0.72", "O -1.11 1.61 3.01", "O 0.87 -1.78 3.03", "O 2.84 -0.66 -1.28", "O 0.85 2.80 -1.27", "O 4.77 0.50 0.93", "O 2.84 3.88 0.92"], "next_state_found": {"method": "HSE06", "higher_by_eV": {"HSE06": 0.22}, "net_spin_μB": 0, "structure": "One N lies 0.83 Å from a 4-fold site of O, with 1 N at 1.24 Å, 4 La at 2.41 to 2.92 Å and 2 O at 2.90 to 2.91 Å. One N lies 0.84 Å from a 4-fold site of O, with 1 N at 1.24 Å, 4 La at 2.41 to 2.92 Å and 2 O at 2.91 Å. Those two atoms are 1.24 Å apart."}}, {"method": "HSE06", "charge": 1, "stable_for_fermi_levels_eV": null, "net_spin_μB": 1, "structure": "One N lies between the sites, with 1 N at 1.35 Å and 3 La at 2.34 to 2.50 Å. One N lies on a 6-fold site of O, with 1 N at 1.35 Å, 6 La at 2.65 to 2.94 Å and 5 O at 3.13 to 3.26 Å. A 4-fold site of O is empty, 1.77 Å from the N and 2.97 Å from the N. Those two atoms are 1.35 Å apart. Its largest moments, in μB, are 0.47 on N and 0.39 on N.", "energy_eV": {"HSE06": 368.039}, "of_which_Kumagai_Oba_correction_eV": 0.074}, {"method": "HSE06", "charge": 0, "stable_for_fermi_levels_eV": null, "net_spin_μB": 0, "structure": "One N lies between the sites, with 1 N at 1.55 Å and 4 La at 2.33 to 2.70 Å. One N lies 0.47 Å from a 6-fold site of O, with 1 N at 1.55 Å, 6 La at 2.54 to 3.08 Å and 4 O at 3.23 to 3.26 Å. A 4-fold site of O is empty, 1.34 Å from the N and 2.68 Å from the N. Those two atoms are 1.55 Å apart.", "energy_eV": {"HSE06": 371.25}, "of_which_Kumagai_Oba_correction_eV": 0}, {"method": "HSE06", "charge": -1, "stable_for_fermi_levels_eV": null, "net_spin_μB": 1, "structure": "One N lies on a 4-fold site of O, with 4 La at 2.34 to 2.39 Å and 3 O at 2.98 Å. One N lies on a 6-fold site of O, with 6 La at 2.73 to 2.79 Å, 5 O at 3.07 to 3.18 Å and 1 N at 3.12 Å. Those two atoms are 3.12 Å apart. Its largest moments, in μB, are 0.86 on N.", "energy_eV": {"HSE06": 374.527}, "of_which_Kumagai_Oba_correction_eV": 0.052}, {"method": "HSE06", "charge": -2, "stable_for_fermi_levels_eV": [3.01, 5.31], "net_spin_μB": 0, "structure": "One N lies on a 4-fold site of O, with 4 La at 2.31 to 2.40 Å and 2 O at 2.98 Å. One N lies on a 4-fold site of O, with 4 La at 2.31 to 2.40 Å and 2 O at 2.98 to 2.99 Å. Those two atoms are 3.02 Å apart.", "energy_eV": {"HSE06": 376.987}, "of_which_Kumagai_Oba_correction_eV": 0.195, "nearest_atoms": ["N -1.01 0.59 0.96", "N 1.01 -0.59 -0.96", "La -2.94 -0.56 1.52", "La 2.94 0.56 -1.53", "La 0.98 -2.83 -1.52", "La -0.98 2.83 1.53", "La -0.97 0.57 -1.44", "La 0.97 -0.56 1.44", "O 3.00 0.60 0.93", "O -0.99 2.90 -0.93", "O -3.00 -0.60 -0.93", "O 0.98 -2.90 0.93", "O 3.06 -1.77 -3.13", "O -3.06 1.77 3.13", "O 1.08 1.83 3.13", "O -1.08 -1.83 -3.13", "O 1.02 1.85 -3.13", "O -1.02 -1.85 3.14", "La 0.99 -0.59 -4.51", "La -0.99 0.58 4.51"], "next_state_found": {"method": "HSE06", "higher_by_eV": {"HSE06": 0.03}, "net_spin_μB": 0, "structure": "One N lies on a 6-fold site of O, with 6 La at 2.59 to 2.79 Å, 5 O at 3.12 to 3.23 Å and 1 N at 3.28 Å. One N lies on a 4-fold site of O, with 4 La at 2.31 to 2.36 Å and 3 O at 2.94 to 2.97 Å. Those two atoms are 3.28 Å apart."}}], "search": {"charges_tried": [-6, -5, -4, -3, -2, -1, 0, 1, 2, 3, 4, 5, 6, 7, 8], "r2SCAN_relaxations_in_the_small_cell": 814, "r2SCAN_relaxations_in_the_main_cell": 96, "HSE06_relaxations": 37}, "host_crystal": {"lattice": "relaxed in r²SCAN", "primitive_cell_Å": ["3.9357 0.0000 0.0000", "-1.9679 3.4085 0.0000", "0.0000 0.0000 6.1240"], "atoms_Å": ["La 0.0000 2.2723 1.5072", "La 1.9679 1.1362 4.6168", "O 0.0000 0.0000 0.0000", "O 0.0000 2.2723 3.9570", "O 1.9679 1.1362 2.1670"], "static_permittivity_in_r2SCAN_xx_yy_zz": [25.8, 25.8, 26.6], "supercells": {"small": {"atoms": 70, "nearest_image_Å": 10.4}, "main": {"atoms": 120, "nearest_image_Å": 13.6, "matrix": [[2, 4, 0], [2, -2, 0], [-1, -2, -2]], "k_point": [0.397, -0.188, -0.208]}, "large": {"atoms": 240, "nearest_image_Å": 17}}}, "notes_on_the_results": {"notes_with_values_in_HSE06_unless_they_name_another_method": ["N_O–N_O(+8) has more of the host's atoms off their sites than at -2, so its further carriers may be held by the rearranged host as much as by the defect.", "N_O–N_O(+8) has a charge correction of 3.2 eV, so its energy is less sure.", "N_O–N_O(+8) fits a point charge poorly, so its correction may be off by 0.5 eV, by a rough estimate.", "N_O–N_O(+4) fits a point charge poorly, so its correction may be off by 0.2 eV, by a rough estimate.", "As the cell gives it, N_O–N_O would also take the charge -3 within 0.5 eV of the conduction band. That isn't counted, as those electrons may be the host's own, and so may those of any level as near to that band.", "N_O(+7) has more of the host's atoms off their sites than at -1, so its further carriers may be held by the rearranged host as much as by the defect.", "N_O(+7) moves, in r²SCAN, by +0.36 eV in the large cell, so its energy isn't converged with the size.", "N_O(+7) fits a point charge poorly, so its correction may be off by 0.3 eV, by a rough estimate.", "N_O(+5) has more of the host's atoms off their sites than at -1, so its further carriers may be held by the rearranged host as much as by the defect.", "N_O(+5) fits a point charge poorly, so its correction may be off by 0.2 eV, by a rough estimate.", "N_O(+4) fits a point charge poorly, so its correction may be off by 0.2 eV, by a rough estimate.", "N_O(+2) has more of the host's atoms off their sites than at -1, so its further carriers may be held by the rearranged host as much as by the defect.", "N_O(+1) has more of the host's atoms off their sites than at -1, so its further carriers may be held by the rearranged host as much as by the defect.", "As the cell gives it, N_O would also take the charge -2 and -3 within 0.5 eV of the conduction band. That isn't counted, as those electrons may be the host's own, and so may those of any level as near to that band.", "In HSE06 with r²SCAN's changes in the large cell added, N_O(+3) would be stable from 1.58 to 1.69 eV, so the skipping of that charge may come from the cell's size.", "The search of N_O–N_O went no further than +8, its own limit, though its parts alone reach +14 in all, so near the valence band a level may be missing and the binding too weak.", "In HSE06 the host traps a hole by itself, 0.28 eV from the band's edge, so a further one that a defect holds no more than 0.05 eV deeper isn't counted."]}, "run_times": ["search of many r²SCAN relaxations, four at a time, in the small cell, 16 runs (70 atoms): 845 to 4,260 s each on 16 vCPUs (AMD EPYC, Intel Xeon).", "r²SCAN relaxation, in the main cell, 101 runs: 55 to 646 s each on 8 vCPUs (AMD EPYC, Intel Xeon).", "HSE06 band edges, in the primitive cell (5 atoms): 10 s on 32 vCPUs (AMD EPYC).", "r²SCAN band edges, in the primitive cell, 2 runs (5 atoms): 4 to 11 s each on 32 vCPUs (AMD EPYC).", "HSE06 relaxation, in the main cell, 38 runs: 6 to 19 s each on one H100.", "r²SCAN relaxation, in the large cell, 8 runs: 5 to 12 s each on one H100.", "PBE0 relaxation, in the main cell, 8 runs: 6 to 11 s each on one H100.", "PBE0 band edges, in the primitive cell (5 atoms): 8 s on 32 vCPUs (AMD EPYC)."]}